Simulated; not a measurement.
{"formula": "NiPdZnAl", "space_group": "P4mm", "property": "Bader charges", "method": {"name": "r²SCAN, with Bader's analysis of the density", "program": "our DFT code", "known_error": "In our tests on over 100 crystals, our DFT code's and VASP's mean charges of an element differed by 0.01 e in the median, and by about 0.3 e at most, in perchlorates, where our DFT code's match a calculation with all the electrons."}, "notes": ["A Bader charge is not an oxidation state: in a salt it's usually smaller, and in an alloy it also counts how the atoms share the space.", "Our own script averages the atoms' charges, and gives any maximum of the density on a bond between two like atoms of a non-metal or metalloid to those atoms.", "Electrons between the atoms, as in an electride, count as an atom's unless the density has a maximum there."], "values": {"mean_charges_e": {"Ni": -1.09, "Pd": -1.12, "Zn": 0.31, "Al": 1.91}, "mean_basin_volumes_Å3": {"Ni": 15.3, "Pd": 18.7, "Zn": 11.6, "Al": 5.8}}, "structure": {"cell": {"a": 2.914, "c": 6.059}, "sites": [["Ni", "1a", 0, 0, 0], ["Pd", "1a", 0, 0, 0.486], ["Zn", "1b", 0.5, 0.5, 0.7649], ["Al", "1b", 0.5, 0.5, 0.2237]], "relaxed_in": "r²SCAN", "starting_structure": "a calculated one from the Alexandria database"}, "ground_state": {"method": "r²SCAN", "program": "our DFT code", "energy_above_hull_meV_per_atom": 35, "magnetic_order": "none"}, "run_times": {"this_property": ["Our DFT code, r²SCAN single point with Bader charges (4 atoms, 4,046 k-points): 29 s on 4 vCPUs (AMD EPYC)."]}}